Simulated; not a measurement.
{"formula": "Ni2Ge", "space_group": "P6_3/mmc", "property": "dilute substitutional solute", "of": {"solute": "P"}, "method": {"name": "r²SCAN supercell, relaxed in a fixed cell and corrected for its strain", "program": "dft", "known_error": "In pure non-magnetic metals, plain r²SCAN missed 22 measured heats of solution by 0.13 eV on average and up to 0.5, 32 changes of volume by 0.6 Å³ and up to 3.8, with transition metals' the worst, and 18 bindings with a vacancy by 0.07 eV and up to 0.2, and all three heats at saturation were 0.3 to 0.7 eV too high; no compound was checked."}, "notes": ["One atom of P took the place of one of Ge or Ni in a supercell of 72 atoms that repeats every 9.4 Å, and the atoms were relaxed in the fixed cell. Each of three unlike sites was calculated.", "An element's sites are numbered in the order in which the structure lists them.", "The remaining notes are on the crystal's structure and ground state.", "A real form can lie above another if it is made at high pressure or temperature. DFT can also misrank two forms, as r²SCAN puts rutile above anatase, and hcp Co above bcc."], "caution": "The crystal's structure or ground state is in some doubt; see the notes after the results.", "values": {"heat_of_solution_from_its_element_eV": null, "heat_of_solution_at_saturation_eV": null, "change_of_volume_Å3_per_solute_atom": null}, "structure": {"cell": {"a": 3.979, "c": 5.034}, "sites": [["Ni", "2a", 0, 0, 0], ["Ni", "2c", "1/3", "2/3", 0.25], ["Ge", "2d", "1/3", "2/3", 0.75]], "relaxed_in": "r²SCAN", "starting_structure": "a calculated one from the Materials Project"}, "ground_state": {"method": "r²SCAN", "program": "dft", "energy_above_hull_meV_per_atom": 33, "magnetic_order": "none"}, "notes_on_the_results": {"notes": ["With the P on Ge, a check fails. The crystal itself has a lower form, into which the defect lets it relax. With the atom put back, the supercell of 72 atoms relaxes to 8 meV per atom under the crystal, or 0.59 eV in all. There Ni has moved furthest, by 0.34 Å, and to within 0.1 Å the space group is Pnma. In a metal, so small a gain may come from the sampling of k-points. So the numbers below are only as calculated, and none counts as a value.", "Its heat of solution on Ge is −0.93 eV, counted from black P (space group Cmce; measured enthalpies usually start from red P or else from white P, which lies higher), so dissolving it gives off heat. By these energies the host lies above a mixture of other phases, and so can't grow in equilibrium. The conditions that those would set stand in for its growth, with a chemical potential, counted from the element at 0 K, of −0.40 eV for Ge. The heat would be 1.48 eV on Ni1 and 1.94 eV on Ni2. At saturation the heat on Ge is 0.56 eV, with chemical potentials, counted from the elements at 0 K, of −1.49 eV for P and −0.40 eV for Ge, in equilibrium with solid Ni₅Ge₃ from the Materials Project, solid Ni₃Ge from the Materials Project and solid Ni₆Ge₂P from the Materials Project. The higher the heat at saturation, the less dissolves. The host lies 33 meV per atom above its competing phases of other formulas, and is taken as level with them for the chemical potentials, which is a convention: setting them by the host and some of those phases could move a heat by many times that much.", "With the P on Ge, relaxing moves the nearest atoms: 11 Ni by between 0.63 Å inwards and 0.31 Å outwards. The P ends 0.34 Å off the site, and as nearest neighbours has 11 Ni at 2.18 to 3.14 Å. By the cell's stress and the host's bulk modulus, each atom of P would shrink the crystal by 1.9 Å³, or 17% of a mean atom's volume. The solute is set against the supercell relaxed without it, which lies 0.59 eV under the undistorted crystal. This state has no moments, and no run started with one on the solute.", "With the P on Ni1, a check fails. Of the 18 atoms over 5.0 Å away, it moves 1 by more than the 0.5 Å that is allowed. The largest such move is Ni's 0.50 Å, so the supercell may be too small for it, or the crystal unstable. The crystal itself has a lower form, into which the defect lets it relax. With the atom put back, the supercell of 72 atoms relaxes to 8 meV per atom under the crystal, or 0.59 eV in all. There Ni has moved furthest, by 0.34 Å, and to within 0.1 Å the space group is Pnma. In a metal, so small a gain may come from the sampling of k-points. With the P on Ni2, a check fails. Of the 24 atoms over 5.0 Å away, it moves 1 by more than the 0.5 Å that is allowed. The largest such move is Ni's 0.55 Å, so the supercell may be too small for it, or the crystal unstable. The crystal itself has a lower form, into which the defect lets it relax. With the atom put back, the supercell of 72 atoms relaxes to 8 meV per atom under the crystal, or 0.59 eV in all. There Ni has moved furthest, by 0.34 Å, and to within 0.1 Å the space group is Pnma. In a metal, so small a gain may come from the sampling of k-points. That bears only on a much dearer site's figure.", "No site between the atoms was calculated. Each cell was relaxed again after the P had been pushed 0.3 Å off its place, so that no symmetry could hold it. That lowered the cell's energy by 0.60 eV for the lone P on Ge, 0.57 eV for the lone P on Ni1 and 0.68 eV for the lone P on Ni2, and the results above are for those forms. A lower form may still have been missed. Zero-point motion and the entropy of vibrations are left out.", "The remaining notes are on the crystal's structure and ground state.", "Another structure of this formula, one from the Materials Project in space group Pnma, lies 30 meV per atom below the crystal."]}, "run_times": {"this_property": ["Choice of a supercell: 2 s on 16 vCPUs (Intel Xeon).", "r²SCAN single point (6 atoms, 2,352 k-points): 18 s on 4 vCPUs (AMD EPYC).", "r²SCAN single point, 2 runs (6 atoms, 2,352 k-points): 14 to 15 s each on 4 vCPUs (AMD EPYC).", "r²SCAN single point, 15 runs (72 atoms): from 51 s (3×3×3 k-mesh, spin-polarised) to 11 min (196 k-points) on 16 vCPUs (AMD EPYC), summing to 73 min.", "r²SCAN relaxation in a fixed cell, 12 runs (72 atoms, 3×3×3 k-mesh): from 41 s (5 steps) to 9.1 min (15 steps) on 16 vCPUs (AMD EPYC), summing to 35 min.", "Together these used 29 vCPU-hours.", "Its runs, timed or not, include those on the perfect crystal, but not any shared ones behind its elements' energies and its competing phases."]}}